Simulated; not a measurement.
{"formula": "HgVO3", "space_group": "P-1", "property": "spin–orbit splittings at the band edges", "method": {"name": "r²SCAN with spin–orbit coupling", "program": "dft", "known_error": "In our tests on 11 semiconductors with no atom heavier than tellurium, r²SCAN's split-off energies were typically 5% under the measured ones (in Carrier and Wei, arXiv:cond-mat/0403409), while its gaps are usually too narrow, and its spin splittings have had only one test against measurement (Sakano et al., arXiv:1205.3005)."}, "notes": ["The bands, and so the gap, were made self-consistent with spin–orbit coupling, with no atom moved.", "The crystal has an inversion, which with time reversal keeps every level twofold, so no band's spins are split.", "Coordinates of k are in the reciprocal axes of the conventional cell.", "The remaining notes are on the crystal's structure and ground state.", "In our tests on thirteen oxides of pentavalent V, the gap in r²SCAN was from 13% narrower than the measured one to 30% wider, and more often wider."], "caution": "The crystal's structure or ground state is in some doubt; see the notes after the results.", "structure": {"cell": {"a": 3.565, "b": 4.663, "c": 8.658, "alpha": 92.25, "beta": 102.72, "gamma": 89.64}, "sites": [["Hg", "2i", 0.1402, 0.1843, 0.423], ["V", "2i", 0.327, 0.6233, 0.1355], ["O", "2i", 0.2003, 0.4814, 0.909], ["O", "2i", 0.3351, 0.9671, 0.1506], ["O", "2i", 0.4146, 0.5169, 0.3284]], "relaxed_in": "r²SCAN+rVV10", "starting_structure": "a calculated one from the Materials Project"}, "values": {"r²SCAN_gap_without_the_coupling_eV": 2.07, "r²SCAN_gap_with_the_coupling_eV": 2.07, "valence_top_at": "near k = (0.5, 0, −0.33)", "conduction_bottom_at": "zone-boundary point k = (0.5, 0.5, −0.5)", "valence_spin_splitting_meV": 0, "valence_spin_splitting_coefficient_α_eV_Å": 0, "conduction_spin_splitting_meV": 0, "conduction_spin_splitting_coefficient_α_eV_Å": 0}, "ground_state": {"method": "r²SCAN+rVV10", "program": "dft", "energy_above_hull_meV_per_atom": 0, "magnetic_order": "none"}, "notes_on_the_results": {"notes": ["Without the coupling, neither edge is a threefold level that lies clear of the other bands, so no split-off energy is given.", "The remaining notes are on the crystal's structure and ground state.", "Learned potentials relaxed some other structures of this formula and put them higher, and DFT didn't calculate them, so one may still be lower."]}, "run_times": {"this_property": ["r²SCAN single point (10 atoms, 80 k-points): 10 s on 4 vCPUs (AMD EPYC).", "r²SCAN single point (10 atoms, 288 k-points): 9 s on 16 vCPUs (AMD EPYC).", "r²SCAN single point with band energies (10 atoms, 80 k-points, bands at 234 k-points): 8 s on 16 vCPUs (AMD EPYC).", "r²SCAN single point with band energies, 2 runs (10 atoms, 80 k-points): 25 s (bands at 15 k-points) and 29 s (bands at 44 k-points) on 4 vCPUs (Intel Xeon).", "r²SCAN+SOC single point with band energies (10 atoms, 80 k-points, with a search for the band edges over many further k-points): 13 s on 16 vCPUs (AMD EPYC).", "Together these used 12 vCPU-minutes."]}}